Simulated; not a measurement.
{"formula": "SrEr2O4", "space_group": "Pnma", "property": "band gap under pressure", "method": {"name": "r²SCAN, from cells of slightly less and more volume with the shape and atoms relaxed, at 0 K", "program": "our DFT code", "known_error": "In our tests of r²SCAN on nine mostly stiff crystals without moments, the gap's dE/d ln V was on average 1.0 eV from the measured one and its dE/dP 7 meV per GPa, though a soft crystal's error per GPa can be many times that; none of those tests used our PAW files with 4f in the core."}, "notes": ["With 4f held in the core, the band edges are those of the other electrons, and the real crystal may have a 4f level between them.", "The remaining notes are on the crystal's structure and ground state.", "Er is calculated as trivalent, with its 4f electrons held in the core, so their moment and levels are left out. Its PAW file is pslibrary's, regenerated with an added f projector that was set by agreement with VASP.", "The gap in r²SCAN is usually too narrow, but the 4f levels that are left out, above all Pr's and Tb's, can really lie inside a wide gap, and make the real one narrower still."], "caution": "Some of these results are doubtful; see the notes after them.", "structure": {"cell": {"a": 9.999, "b": 3.366, "c": 11.805}, "sites": [["Sr", "4c", 0.247, 0.25, 0.1502], ["Er", "4c", 0.0756, 0.25, 0.388], ["Er", "4c", 0.0777, 0.25, 0.8903], ["O", "4c", 0.0746, 0.25, 0.5768], ["O", "4c", 0.2893, 0.25, 0.828], ["O", "4c", 0.3762, 0.25, 0.52], ["O", "4c", 0.4837, 0.25, 0.2835]], "relaxed_in": "r²SCAN", "starting_structure": "a calculated one from the Materials Project"}, "values": {"gap_slope_with_pressure_meV_per_GPa": -3.9, "gap_slope_with_log_volume_eV": 0.5, "least_direct_gap_slope_with_log_volume_eV": 0.5, "hydrostatic_bulk_modulus_GPa": 128}, "ground_state": {"method": "r²SCAN", "program": "our DFT code", "energy_above_hull_meV_per_atom": 0, "band_gap_eV": 4.33, "magnetic_order_without_4f_moments": "none"}, "notes_on_the_results": {"notes": ["With 2% less and more volume (steps of 0.02 in ln V), and the shape and atoms relaxed, the pressure changes by +2.64 and −2.49 GPa, which is a bulk modulus of 128 GPa. Each 1% of volume changes a by 0.48%, b by 0.21% and c by 0.31%.", "The r²SCAN gap changes by −12 meV when squeezed and by +8 meV when stretched, so dE/d ln V is 0.50 eV and dE/dP is −3.9 meV per GPa.", "The gap stays direct, so the least direct gap has nearly the same slope.", "A slope of under 1 eV in the volume is within the method's error, so even its sign is unsure."]}, "run_times": {"this_property": ["Our DFT code, r²SCAN relaxation in a fixed cell, 8 runs (28 atoms, 108 k-points): from 16 s (4 steps) to 40 s (5 steps) on 16 vCPUs, summing to 3.5 min.", "Our DFT code, r²SCAN single point with band energies, 3 runs (28 atoms, 24 k-points, bands at 36 k-points): 12 to 17 s each on 16 vCPUs (AMD EPYC), summing to 42 s.", "Together these used 68 vCPU-minutes."]}}